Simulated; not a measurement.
{"formula": "TaCl4", "space_group": "C2/m", "property": "large polarons", "method": {"name": "r²SCAN+rVV10, by Fröhlich's model and Feynman's solution of it, from the band masses, the Born charges and the vibrations at Γ, with the response to a field in r²SCAN", "program": "dft", "known_error": "In our tests on six simple semiconductors and halides, the electrons' coupling lay within 20% of the value that follows from measurements in five (listed by Devreese, arXiv:cond-mat/0004497) and was half of it in CuCl (whose measured phonon we took from memory), and holes, edges of d or f bands and compounds of Pb, Bi or Po weren't tested."}, "notes": ["Spin–orbit coupling is left out. Where an edge is made of the levels of Ta, other than s levels, it can change that carrier's mass severalfold, and the other values change with the mass.", "Masses are in electron masses, at the polar phonons' energy from each band edge, and α is the Fröhlich coupling. The model leaves out short-range forces, which can trap a carrier whatever its α.", "Here k is in the reciprocal vectors of the cell that is given.", "The remaining notes are on the crystal's structure and ground state.", "The gap of a halide in r²SCAN+rVV10 is typically 25 to 35% too narrow, by our tests."], "caution": "Some of these results are doubtful; see the notes after them.", "values": {"electron_frohlich_coupling": 3.06, "electron_polaron_binding_meV": 82, "electron_polaron_mass_m_e": 5.0, "hole_frohlich_coupling": 10.0, "hole_polaron_binding_meV": null, "hole_polaron_mass_m_e": null, "mean_longitudinal_polar_phonon_meV": 25}, "structure": {"cell": {"a": 11.755, "b": 6.752, "c": 8.177, "beta": 131.78}, "sites": [["Ta", "4g", 0, 0.2185, 0], ["Cl", "4i", 0.2172, 0, 0.1814], ["Cl", "4i", 0.3116, 0, 0.8423], ["Cl", "8j", 0.0299, 0.2446, 0.3078]], "relaxed_in": "r²SCAN+rVV10", "starting_structure": "a measured one from the Crystallography Open Database"}, "ground_state": {"method": "r²SCAN+rVV10", "program": "dft", "energy_above_hull_meV_per_atom": 8, "magnetic_order": "none"}, "notes_on_the_results": {"notes": ["ε∞ is 4.05 and ε₀ is 6.42, and 1/ε∞ − 1/ε₀, as a mean over directions, is 0.0821. The longitudinal polar modes that screen most lie between 13 and 49 meV. One mean stands for them only roughly.", "Electrons, at Γ: the conductivity mass is 2.2, and α uses ⟨√m⟩² = 2.5. Summed over the polar modes, α is 3.06, and with a mean phonon of 26 meV the length √(ħ/2mω) is 7.7 Å. The polaron is bound by 81.7 meV, and its mass is 5.0. With the band's anisotropy, the coupling is taken to add to the polaron's mass as α = 3.62 would in a round band. By direction and band, the masses run from about 1.4 to 7.3 or more, so one mass stands for them only roughly.", "Holes, at a point near k = (0.56, 0.22, −0.72): the conductivity mass is 23, and α uses ⟨√m⟩² = 26. Summed over the polar modes, α is 10.00, and with a mean phonon of 25 meV the length √(ħ/2mω) is 2.4 Å. The polaron is bound by 340 meV, and its mass is 5300. With the band's anisotropy, the coupling is taken to add to the polaron's mass as α = 11.54 would in a round band. By direction and band, the masses run from about 13 to 42 or more, so one mass stands for them only roughly. The polaron's binding and mass count as no value, since so strongly coupled a carrier may well trap itself and hop, which a large polaron's model doesn't describe.", "With so narrow a calculated gap, ε∞ and a light band's mass can be far off, and the polarons' values with them.", "The remaining notes are on the crystal's structure and ground state.", "Learned potentials relaxed some other structures of this formula and put them higher, and DFT didn't calculate them, so one may still be lower."]}, "run_times": {"this_property": ["r²SCAN+rVV10 finite-difference Γ-point phonons with their ground state (10 atoms, 100 k-points): 60 s on 16 vCPUs (AMD EPYC).", "r²SCAN DFPT permittivity and Born charges with their ground state (10 atoms, 100 k-points, further k-points of its own for the field's response): 17 s on 16 vCPUs (AMD EPYC).", "r²SCAN+rVV10 single point with band energies, 2 runs (10 atoms, 45 k-points): 11 s (bands at 105 k-points) and 12 s (bands at 393 k-points) on 16 vCPUs (AMD EPYC).", "r²SCAN+rVV10 single point with band energies (10 atoms, 45 k-points, bands at 1 k-point): 9 s on 4 vCPUs (AMD EPYC).", "Together these used 27 vCPU-minutes."]}}